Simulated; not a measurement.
{"formula": "Sr3InTi2O9", "space_group": "P-3m1", "property": "relaxed structure and formation energy", "method": {"name": "r²SCAN", "program": "dft", "known_error": "On oxides and halides in our tests, it missed measured formation enthalpies by 0.07 eV per atom and volumes by 1% on average. Its competing phases and elements may have used any of our builds. Put on one zero, their energies agreed within 0.13 meV per atom in nine of ten, but about one magnetic run in fifty ended in another state."}, "notes": ["A learned potential took the relaxation's first steps, and DFT finished it. No distortion of lower symmetry was looked for, except any that an order of spins or orbitals brings, so the crystal may be unstable against one.", "The hull is built from a list of measured and predicted phases of these elements, in the same method. Most of those were relaxed by a learned potential and then loosely by DFT, which in a few left the potential's cell as it was.", "In our tests the cohesive energies of 22 transition metals missed by 0.4 eV per atom on average, and a compound carries its elements' errors in proportion.", "The states at the Fermi level are averaged over about 0.1 eV.", "A label such as Sr1 counts that element's sites, in the structure's order.", "Our list of phases has no other structure of this formula, so none was compared.", "r²SCAN can give a metal moments that are too large, or that the real one lacks, and can choose the wrong order."], "caution": "Some of these results are doubtful; see the notes after them.", "values": {"formation_energy_eV_per_atom": -2.957, "energy_above_hull_meV_per_atom": 78, "cohesive_energy_eV_per_atom": 5.8, "band_gap_eV": 0.0, "states_at_fermi_level_per_eV_per_atom": 0.31, "unenhanced_sommerfeld_coefficient_mJ_per_K2_per_mol_of_atoms": 0.73, "density_g_per_cm3": 5.33, "volume_Å3_per_atom": 12.83, "magnetic_order": "ferromagnetic", "kind_of_order_is_decided_in_this_method": false, "net_moment_μB_per_formula_unit": 1.0, "dimensions_of_bonding": 3, "is_polar": false, "nearest_neighbours_Å": {"Ti–O": 1.89, "In–O": 2.11, "Sr–O": 2.78}, "neighbours": {"Sr1": "12 O (6 at 2.80 and 6 at 2.83 Å) [SrO₁₂ cuboctahedron]", "Sr2": "12 O (3 at 2.78, 6 at 2.83 and 3 at 2.93 Å) [SrO₁₂ cuboctahedron]", "In": "6 O at 2.11 Å [InO₆ octahedron]", "Ti": "6 O (3 at 1.89 and 3 at 2.01 Å) [TiO₆ octahedron]", "O1": "2 Ti at 2.01 Å (180° apart) and 4 Sr (2 at 2.78 and 2 at 2.83 Å)", "O2": "1 Ti at 1.89 Å, 1 In at 2.11 Å (Ti–O–In 177°) and 4 Sr (1 at 2.80, 2 at 2.83 and 1 at 2.93 Å)"}, "shortest_distances_of_other_pairs_Å": {"Sr–Ti": 3.43, "Sr–In": 3.48, "Sr–Sr": 3.97, "In–Ti": 4.0}, "lowest_mixture_of_other_formulas": [{"formula": "SrTiO3", "space_group": "I4/mcm", "share_of_atoms": 0.667, "formation_energy_eV_per_atom": -3.454, "structure_is_from": "the Materials Project"}, {"formula": "SrIn2O4", "space_group": "Pnma", "share_of_atoms": 0.233, "formation_energy_eV_per_atom": -2.242, "structure_is_from": "the Materials Project"}, {"formula": "SrO2", "space_group": "C2/c", "share_of_atoms": 0.1, "formation_energy_eV_per_atom": -2.097, "structure_is_from": "OQMD"}], "energy_above_that_mixture_meV_per_atom": 78}, "structure": {"cell": {"a": 5.652, "c": 6.956}, "sites": [["Sr", "1a", 0, 0, 0], ["Sr", "2d", "1/3", "2/3", 0.3244], ["In", "1b", 0, 0, 0.5], ["Ti", "2d", "1/3", "2/3", 0.8314], ["O", "3e", 0.5, 0, 0], ["O", "6i", 0.1729, 0.8271, 0.68]], "relaxed_in": "r²SCAN", "before_relaxation": {"source": "a calculated one from the Alexandria database", "space_group": "P-3m1", "cell": {"a": 5.705, "c": 7.041}, "sites": [["Sr", "1a", 0, 0, 0], ["Sr", "2d", "1/3", "2/3", 0.3214], ["In", "1b", 0, 0, 0.5], ["Ti", "2d", "1/3", "2/3", 0.8326], ["O", "3e", 0.5, 0, 0], ["O", "6i", 0.1729, 0.8271, 0.6808]]}}, "notes_on_the_results": {"notes": ["Through its 12 O, Sr1 shares faces with 6 Sr, 2 In and 6 Ti, and corners with 12 Sr. Through its 12 O, Sr2 shares faces with 6 Sr, 3 In and 5 Ti, and corners with 12 Sr. Through its 6 O, In shares faces with 8 Sr, and corners with 6 Ti. Through its 6 O, Ti shares faces with 8 Sr, and corners with 3 In and 3 Ti (Ti–O–Ti 180°).", "The formation energy is relative to fcc Sr (ferromagnetic in r²SCAN, unlike the real metal; the moments lower that metal by about 8 meV per Sr atom), tetragonal In, ω-Ti (lower in r²SCAN than its usual form) and O₂ molecules.", "The SrO₂ in the mixture lies 9 meV per atom below a measured form, which is in space group I4/mmm (COD 1010114).", "The magnetic order is undecided, since the lowest states are too close to rank with confidence.", "Its Fermi level lies about 0.3 eV below a gap of about 3.1 eV, with 1 hole between them for every 15 atoms. The crystal's carriers and moments are those of holes in its anions' p bands. A functional without exact exchange spreads such holes too far, and so can a hybrid on the same symmetric structure. A real crystal would probably trap them, on single anions or in bonds between two, and not be a magnetic metal."]}, "run_times": {"relaxation_and_ground_state": ["The learned potential PET-MAD, first guess at the structure, which DFT may not use (15 atoms): 14 s on 4 vCPUs (AMD EPYC).", "r²SCAN single point, 4 runs (15 atoms): from 9 s (144 k-points, light settings) to 13 s (4×4×4 k-mesh, spin-polarised) on 4 vCPUs (AMD EPYC), summing to 46 s.", "r²SCAN single point, 7 runs: from 7 s (15 atoms, 525 k-points) to 34 s (30 atoms, 72 k-points, spin-polarised, light settings) on 16 vCPUs (AMD EPYC), summing to 1.9 min.", "r²SCAN relaxation, 2 runs (15 atoms, 243 k-points, 5 steps): 8 s and 14 s (spin-polarised) on 16 vCPUs (AMD EPYC).", "r²SCAN single point with band energies, 2 runs (15 atoms, 525 k-points, spin-polarised): 12 s (bands at 6 k-points) and 23 s (bands at 131 k-points) on 16 vCPUs (AMD EPYC).", "Together these used 49 vCPU-minutes."]}}